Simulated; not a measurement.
{"material": "amorphous Sn₈₀Si₁₂Zn₈ oxide", "nominal_atomic_percent": {"O": 65.75, "Si": 4.11, "Sn": 27.4, "Zn": 2.74}, "how_its_cells_were_made": "The learned potential PET-MAD-S 1.6 cooled 6 melts of about 99 atoms (starting temperature 3200 to 3600 K) at 70 to 79 K/ps, with its pressure corrected to DFT's, to 45% of their starting temperature, and then to 300 K in a few ps. VASP, in r²SCAN+rVV10 without spin, then relaxed each glass's atoms and volume at 0 K. Springs kept the hot anions from pairing. So fast a quench leaves more disorder than a real glass has, and the composition may really crystallise or unmix.", "cell": "Number 5 of 6. One cell's values scatter about the glass's.", "atoms_in_the_cell": {"O": 65, "Si": 4, "Sn": 27, "Zn": 3}, "structure": {"method": "A learned potential's quench, last relaxed in r²SCAN+rVV10 by our DFT code.", "cubic_cell_side_angstrom": 10.783, "positions_angstrom": {"O": [[9.84, 9.25, 3.26], [6.08, 1.83, 1.94], [2.75, 10.03, 10.02], [2.74, 7.75, 8.08], [8.01, 9.45, 0.77], [4.52, 3.08, 3.88], [10.69, 6.54, 7.6], [3.34, 2.3, 6.14], [3.56, 6.14, 5.81], [1.46, 2.36, 3.47], [3.48, 10.59, 6.88], [9.12, 4.04, 0.42], [0.52, 2.14, 0.88], [5.4, 3.84, 6.33], [5.48, 5.64, 8.28], [9.23, 0.79, 1.72], [6.95, 2.06, 4.84], [1.46, 4.38, 5.89], [1.41, 10.4, 1.68], [0.83, 10.36, 4.76], [5.84, 10.46, 5.67], [5.47, 0.79, 10.32], [5.94, 7.68, 10.38], [5.01, 9.49, 8.93], [3.85, 6.41, 10.3], [8.47, 1.85, 9.7], [6.49, 4.89, 0.72], [5.08, 10.05, 1.58], [4.46, 0.53, 3.63], [7.18, 10.31, 3.26], [8.72, 6.37, 9.49], [9.26, 3.73, 5.84], [4.92, 3.17, 9.38], [5.81, 1.16, 7.73], [6.24, 8.2, 7.25], [8.58, 9.2, 6.31], [1.04, 7.0, 3.12], [7.41, 3.64, 8.07], [4.28, 4.49, 1.53], [0.95, 4.76, 1.69], [9.76, 1.46, 4.17], [10.78, 3.26, 8.73], [7.39, 5.61, 6.37], [10.27, 4.78, 3.76], [8.61, 0.89, 7.04], [0.28, 1.93, 6.53], [2.66, 4.62, 8.05], [7.16, 7.11, 1.72], [7.67, 10.1, 9.21], [2.53, 1.64, 9.11], [7.98, 3.45, 2.89], [0.56, 5.69, 9.98], [3.55, 8.79, 4.58], [0.74, 9.73, 7.28], [3.44, 1.61, 1.4], [1.44, 7.62, 5.55], [2.75, 4.93, 3.65], [6.42, 5.3, 3.83], [4.26, 7.41, 2.55], [0.14, 0.01, 9.86], [9.66, 6.55, 1.85], [8.93, 6.85, 4.6], [6.62, 8.03, 4.17], [10.58, 8.13, 9.77], [2.31, 3.61, 0.05]], "Si": [[0.1, 5.78, 2.58], [6.36, 4.7, 7.29], [10.3, 6.62, 9.19], [4.74, 0.84, 2.01]], "Sn": [[1.81, 0.86, 0.15], [1.78, 6.15, 7.03], [2.2, 9.53, 5.92], [2.55, 3.51, 2.15], [5.95, 3.82, 2.57], [6.57, 2.23, 9.37], [7.11, 10.27, 7.26], [3.64, 4.53, 9.76], [5.14, 1.64, 5.47], [8.26, 4.84, 4.46], [0.21, 3.11, 4.86], [4.8, 7.51, 8.63], [5.34, 9.52, 3.93], [4.03, 0.43, 8.67], [7.92, 1.42, 3.22], [3.56, 4.15, 5.38], [1.25, 9.16, 9.07], [2.9, 6.93, 3.95], [9.1, 0.12, 10.58], [6.2, 9.65, 10.62], [7.56, 7.56, 5.9], [8.12, 8.57, 2.66], [9.3, 2.66, 7.6], [0.16, 0.33, 2.95], [8.29, 5.78, 0.56], [5.2, 6.48, 1.11], [0.21, 3.85, 10.67]], "Zn": [[1.74, 2.73, 7.65], [10.18, 0.03, 6.18], [10.61, 7.97, 4.48]]}}, "density": {"method": "The volume that VASP's r²SCAN+rVV10 gave after the learned potential's quench.", "known_error": "It was 4% from the measured density (root mean square) in 45 oxide glasses and dense films.", "g_per_cm3": 6.03}, "thermal_conductivity": {"method": "Calculated by the harmonic theory of Allen and Feldman, in r²SCAN+rVV10 without spin, by our plane-wave PAW DFT code. That relaxed the cell's atoms again at its volume, to 0.003 eV/Å, and found its force constants by perturbation theory, at 500 eV and Γ. They were interpolated to 4×4×4 wavevectors, with the long-ranged forces of the Born charges. A mode's diffusivity sums its couplings to the others by the heat flux, and we gave that sum's delta function a Gaussian's standard deviation of 1.1 meV, which is four spacings of the lower half of the modes. The modes have Bose–Einstein statistics, and the structure is frozen at every temperature. Anharmonicity, the long free paths of sound waves, any electrons' heat and a film's interfaces are left out.", "known_error": "It usually reads low, and it failed its check on films. For about 55 bulk oxide glasses at room temperature, it gave a median 0.8 of the measured value, and 0.65 to 1.1 for eight in ten. About a quarter of those were measured as diffusivities, which we multiplied by our own heat capacities. For 19 oxide and nitride films the median was 0.8 too, but that range was 0.5 to 1.6, and it predicted the changes between one laboratory's films no better than assuming none. In–Zn and In–Ga–Zn oxides read 0.45 to 0.75, and no oxide of Hf or Zr could be checked. Other temperatures are nearly unchecked, and the cold values can be much lower still, as Si₃N₄'s was at 100 K.", "at_300_k_w_per_m_k": 0.735, "along_x_y_and_z_at_300_k_w_per_m_k": [0.77, 0.705, 0.728], "by_temperature_w_per_m_k": {"100 K": 0.406, "150 K": 0.539, "200 K": 0.629, "250 K": 0.691, "300 K": 0.735, "400 K": 0.788, "500 K": 0.818, "600 K": 0.836}}, "dielectric_response": {"method": "Perturbation theory in r²SCAN+rVV10 by our DFT code, on a shifted 2×2×2 mesh, with the ions' part from the harmonic modes at Γ. One soft mode can dominate that part in a cell.", "known_error": "These weren't themselves checked against measurements. In 356 oxide cells both constants were a median 2% above those of a method in VASP, whose static constant erred by about 25% against measured oxides. That one was 1.6 to 1.8 times too high for five of nine films with much La or Zr, and only 0.4 to 0.6 of the four highest measured constants, those of Nb₂O₅, SrTa₂O₆, LaLuO₃ and a bismuth borate.", "electronic_dielectric_constant": 4.05, "static_dielectric_constant": 19.9, "mean_born_charges_e": {"O": -2.02, "Si": 3.45, "Sn": 4.08, "Zn": 2.35}}, "run_times": ["r²SCAN+rVV10 relaxation, perturbation theory with a field and Allen–Feldman sums in our DFT code (99 atoms): 623 s on 16 vCPUs (AMD EPYC)."]}